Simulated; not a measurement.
{"formula": "NiPt3B2", "space_group": "C2/m", "property": "surface energy and work function", "of": {"face": "(2 0 -1)", "termination": "Pt, with PtB at 0.45 Å beneath it as cut"}, "method": {"name": "r²SCAN on a slab", "program": "dft", "known_error": "In our r²SCAN tests, work functions were 0.2 eV too low on average and up to 0.7 (37 faces of 16 crystals), and five elements' mean surface energies within 21% of measurement; compounds' are untested."}, "notes": ["The surface stress is rough: in our test on one face of a metal, it went from 0.8 to 1.9 N/m with the mesh and the thickness.", "The cut breaks 26.2 Pt–Pt (2.72 to 2.85 Å) and 7.5 Pt–B (2.29 Å) bonds per nm², for the two new faces together.", "The slab is bare and stoichiometric. A learned potential (PET-OMat) chose its cut and starting positions, from which r²SCAN relaxed it. A reconstruction may have been missed, and no other thickness was tried.", "The values leave out spin–orbit coupling."], "structure": {"cell": {"a": 12.099, "b": 3.434, "c": 7.454, "beta": 110.5}, "sites": [["Ni", "4i", 0.0648, 0, 0.1689], ["Pt", "4i", 0.1685, 0, 0.533], ["Pt", "4i", 0.304, 0, 0.9149], ["Pt", "4i", 0.4499, 0, 0.2958], ["B", "4i", 0.1132, 0, 0.9064], ["B", "4i", 0.3622, 0, 0.6649]], "relaxed_in": "r²SCAN", "starting_structure": "a calculated one from the Alexandria database", "slab": {"atoms": 24, "thickness_A": 10.9, "surface_cell": {"a": 3.43, "b": 7.97, "gamma": 77.6}}}, "values": {"surface_energy_J_per_m2": 1.45, "work_function_eV": 5.16, "tensile_surface_stress_averaged_over_directions_N_per_m": 2.4, "outer_atoms_move_out_from_slab_middle_A": {"Pt": -0.17}}, "ground_state": {"method": "r²SCAN", "program": "dft", "energy_above_hull_meV_per_atom": 11, "magnetic_order": "none"}, "run_times": {"this_property": ["The learned potential PET-OMat, first guess at the structure, which DFT may not use (12 atoms): 11 s on 4 vCPUs (AMD EPYC).", "The learned potential PET-OMat, screening and relaxations of candidate slabs, 3 runs (at most 112 atoms): from 72 s (1 face) to 4.7 min (16 faces) on 16 vCPUs (AMD EPYC), summing to 7.3 min.", "r²SCAN relaxation in a fixed cell, 3 runs (cell with vacuum): from 17 s (24 atoms, 66 k-points, 5 steps) to 81 s (72 atoms, 20 k-points, 5 steps) on 16 vCPUs, summing to 2.2 min.", "r²SCAN single point, 6 runs: from 21 s (24 atoms, 144 k-points, cell with vacuum) to 3.5 min (72 atoms, 40 k-points, cell with vacuum) on 16 vCPUs, summing to 6.2 min.", "Together these used 4.2 vCPU-hours.", "These runs were for 3 cuts of its faces together."]}}